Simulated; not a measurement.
{"formula": "Y2B3C2", "space_group": "Cmmm", "property": "phonon spectrum", "method": {"name": "harmonic phonons by finite displacements in r²SCAN", "program": "The DFT code for the forces and phonopy 4.13 for the interpolation, with our own scripts for the force constants and sums", "known_error": "In our tests on crystals that r²SCAN makes metals without moments, the entropy at 298 K was typically 2% from the measured one and at worst 13% too low (13 crystals), the highest optical frequency at Γ, without any longitudinal shift, typically 4% and at worst 14% (14), and the zone's boundary wasn't tested."}, "notes": ["The force constants are from frozen waves at 21 distinct wavevectors, on a superlattice that is at least 13 Å across. The softest waves were calculated again with more k-points.", "The electrons are smeared by 0.15 eV, which weakens any anomaly that comes from the Fermi surface.", "The sums over the modes are given whether or not the crystal survives to each temperature, and leave out anharmonicity, thermal expansion and the electrons' part.", "The k-points can move a metal's low modes far: in our tests a denser mesh raised one by half in one metal, and made a large imaginary one real in another.", "An instability that the Fermi surface causes between the calculated wavevectors could be missed, as could a weak one to a uniform strain.", "The Debye temperature is that of a Debye spectrum with the same mean frequency, and can lie far from the usual one, which rests on the sound waves.", "The dispersion's lines are in the reciprocal axes of the conventional cell, and run from Γ up to the wave that doubles the primitive cell. A point with * is interpolated, which is least sure for the lowest branches, and can make a real mode imaginary.", "Wavevectors q are in the reciprocal axes of the conventional cell. After ≡ comes the shortest equivalent one."], "structure": {"cell": {"a": 3.395, "b": 13.7, "c": 3.643}, "sites": [["Y", "4i", 0, 0.1361, 0], ["B", "2c", 0.5, 0, 0.5], ["B", "4j", 0, 0.2829, 0.5], ["C", "4j", 0, 0.3953, 0.5]], "relaxed_in": "r²SCAN", "starting_structure": "a measured one from the Crystallography Open Database"}, "values": {"has_imaginary_modes": false, "highest_frequency_cm-1": 1588, "optical_frequencies_at_gamma_cm-1": [119, 124, 197, 293, 309, 310, 364, 413, 421, 424, 432, 434, 467, 519, 788, 913, 1212, 1585], "frequencies_at_zone_boundary_cm-1": {"q = (1, 0, 0) ≡ (0, 1, 0)": [23, 28, 122, 123, 154, 170, 315, 318, 352, 377, 415, 416, 418, 442, 448, 469, 520, 609, 935, 1233, 1562], "q = (1/2, 1/2, 0)": [139, 159, 166, 168, 218, 230, 297, 309, 350, 416, 426, 455, 460, 463, 465, 552, 568, 706, 922, 1231, 1548], "q = (0, 0, 1/2)": [143, 161, 164, 179, 195, 217, 243, 280, 294, 386, 394, 425, 454, 486, 488, 513, 530, 787, 918, 1226, 1565], "q = (1, 0, 1/2) ≡ (0, 1, 1/2)": [145, 154, 159, 166, 202, 208, 270, 316, 342, 408, 428, 436, 449, 455, 506, 513, 516, 612, 934, 1240, 1538], "q = (1/2, 1/2, 1/2)": [154, 173, 180, 181, 202, 204, 307, 335, 363, 418, 436, 450, 463, 498, 499, 538, 562, 696, 921, 1234, 1582]}, "dispersion_cm-1": {"(ζ, 0, 0)": {"ζ = 0": [0, 0, 0, 119, 124, 197, 293, 309, 310, 364, 413, 421, 424, 432, 434, 467, 519, 788, 913, 1212, 1585], "ζ = 1/4*": [76, 118, 152, 168, 170, 186, 301, 303, 336, 414, 420, 421, 437, 445, 470, 489, 537, 765, 911, 1220, 1560], "ζ = 1/2": [135, 166, 167, 167, 220, 228, 297, 315, 347, 413, 427, 454, 459, 463, 465, 547, 576, 705, 922, 1233, 1551], "ζ = 3/4*": [122, 149, 152, 154, 167, 185, 309, 320, 383, 411, 414, 433, 436, 453, 477, 518, 539, 641, 942, 1231, 1576], "ζ = 1": [23, 28, 122, 123, 154, 170, 315, 318, 352, 377, 415, 416, 418, 442, 448, 469, 520, 609, 935, 1233, 1562]}, "(0, ζ, 0)": {"ζ = 0": [0, 0, 0, 119, 124, 197, 293, 309, 310, 364, 413, 421, 424, 432, 434, 467, 519, 788, 913, 1212, 1585], "ζ = 1/4*": [9, 10, 66, 120, 124, 192, 308, 310, 310, 363, 408, 421, 423, 426, 440, 469, 519, 763, 923, 1212, 1582], "ζ = 1/2": [16, 19, 115, 121, 124, 183, 311, 312, 353, 360, 397, 420, 421, 421, 443, 470, 520, 707, 934, 1217, 1575], "ζ = 3/4*": [21, 25, 122, 123, 143, 174, 313, 316, 355, 384, 413, 417, 417, 419, 442, 470, 520, 644, 936, 1227, 1566], "ζ = 1": [23, 28, 122, 123, 154, 170, 315, 318, 352, 377, 415, 416, 418, 442, 448, 469, 520, 609, 935, 1233, 1562]}, "(0, 0, ζ)": {"ζ = 0": [0, 0, 0, 119, 124, 197, 293, 309, 310, 364, 413, 421, 424, 432, 434, 467, 519, 788, 913, 1212, 1585], "ζ = 1/8*": [30, 61, 83, 127, 142, 193, 286, 305, 308, 367, 402, 417, 428, 440, 440, 463, 514, 787, 913, 1213, 1578], "ζ = 1/4": [75, 114, 143, 152, 173, 186, 269, 290, 304, 372, 397, 407, 439, 456, 457, 477, 509, 786, 915, 1217, 1568], "ζ = 3/8*": [120, 150, 156, 179, 194, 201, 250, 280, 298, 381, 397, 414, 450, 476, 477, 511, 512, 786, 917, 1223, 1564], "ζ = 1/2": [143, 161, 164, 179, 195, 217, 243, 280, 294, 386, 394, 425, 454, 486, 488, 513, 530, 787, 918, 1226, 1565]}}, "density_of_states": {"bin_width_cm-1": 100, "percent_of_modes": [2, 23, 7, 13, 28, 9, 2, 3, 0, 5, 0, 0, 5, 0, 0, 5]}, "mean_frequency_cm-1": 480, "mean_frequency_by_element_cm-1": {"Y": 176, "B": 577, "C": 639}, "debye_temperature_of_the_mean_frequency_K": 921, "widest_gap_cm-1": 298, "branch_groups": [{"branches": 6, "range_cm-1": [0, 230], "kinetic_energy_percent": {"Y": 95}}, {"branches": 11, "range_cm-1": [243, 576], "kinetic_energy_percent": {"B": 58, "C": 39}}, {"branches": 1, "range_cm-1": [609, 788], "kinetic_energy_percent": {"B": 80, "C": 19}}, {"branches": 1, "range_cm-1": [911, 942], "kinetic_energy_percent": {"B": 88, "C": 12}}, {"branches": 1, "range_cm-1": [1212, 1240], "kinetic_energy_percent": {"C": 83, "B": 17}}, {"branches": 1, "range_cm-1": [1538, 1588], "kinetic_energy_percent": {"B": 59, "C": 41}}], "zero_point_energy_meV_per_atom": 89.2, "vibrational_free_energy_meV_per_atom": {"50 K": 89, "100 K": 88, "200 K": 82, "298 K": 69, "600 K": -3, "1000 K": -150}, "vibrational_entropy_J_per_K_mol_atoms": {"50 K": 0.6, "100 K": 3.1, "200 K": 9.5, "298 K": 15.5, "600 K": 29.2, "1000 K": 40.9}, "isochoric_heat_capacity_J_per_K_mol_atoms": {"50 K": 1.7, "100 K": 6.0, "200 K": 13.0, "298 K": 17.0, "600 K": 21.8, "1000 K": 23.6}, "isochoric_specific_heat_at_298_K_J_per_g_K": 0.507, "mean_on_site_force_constant_N_per_m": {"Y": 180, "B": 284, "C": 392}, "rms_displacement_along_one_axis_at_298_K_Å": {"Y": 0.064, "B": 0.076, "C": 0.071}, "rms_displacement_along_one_axis_at_0_K_Å": {"Y": 0.035, "B": 0.059, "C": 0.054}, "rms_displacement_by_axis_at_298_K_Å": {"Y": {"a": 0.063, "b": 0.066, "c": 0.064}, "B": {"a": 0.08, "b": 0.061, "c": 0.084}, "C": {"a": 0.076, "b": 0.058, "c": 0.077}}}, "ground_state": {"method": "r²SCAN", "program": "dft", "energy_above_hull_meV_per_atom": 3, "magnetic_order": "none"}, "notes_on_the_results": {"notes": ["The zone's boundary is listed only where a wave doubles the cell. The softest mode there has 81% of its kinetic energy on Y, and moves the atoms mostly along a."]}, "run_times": {"this_property": ["r²SCAN single point (7 atoms, 1,280 k-points): 19 s on 4 vCPUs (Intel Xeon).", "r²SCAN single point, 130 runs: from 15 s (7 atoms, 1,280 k-points) to 2.0 min (28 atoms, 320 k-points) on 16 vCPUs (Intel Xeon), summing to 1.9 h.", "phonopy, phonon spectrum and thermal properties from given force constants (7 atoms): 2 s on 4 vCPUs (AMD EPYC).", "phonopy, phonon density of states from given force constants (7 atoms): 2 s on 4 vCPUs (AMD EPYC).", "phonopy, phonon dispersion from given force constants (7 atoms): 1 s on 4 vCPUs (AMD EPYC).", "Together these used 30 vCPU-hours."]}}